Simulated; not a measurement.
{"formula": "K2Tl2PbCl6", "space_group": "C2/m", "property": "spin–orbit splittings at the band edges", "method": {"name": "r²SCAN with spin–orbit coupling", "program": "dft", "known_error": "In our tests on 11 semiconductors with no atom heavier than tellurium, r²SCAN's split-off energies were typically 5% under the measured ones (in Carrier and Wei, arXiv:cond-mat/0403409), while its gaps are usually too narrow, and its spin splittings have had only one test against measurement (Sakano et al., arXiv:1205.3005)."}, "notes": ["The bands, and so the gap, were made self-consistent with spin–orbit coupling, with no atom moved.", "The crystal has an inversion, which with time reversal keeps every level twofold, so no band's spins are split.", "Coordinates of k are in the reciprocal axes of the conventional cell.", "The remaining notes are on the crystal's structure and ground state.", "Without spin–orbit coupling, the gap in r²SCAN+rVV10 of a halide of Tl or Pb is typically about 10% too narrow.", "With spin–orbit coupling a gap in r²SCAN+rVV10 is usually too narrow, so it needn't be nearer the real one than the gap without."], "values": {"r²SCAN_gap_without_the_coupling_eV": 3.65, "r²SCAN_gap_with_the_coupling_eV": 3.13, "valence_top_at": "near k = (0.25, 0, −0.29)", "conduction_bottom_at": "zone-boundary point k = (0, 1, 0)", "valence_spin_splitting_meV": 0, "valence_spin_splitting_coefficient_α_eV_Å": 0, "conduction_spin_splitting_meV": 0, "conduction_spin_splitting_coefficient_α_eV_Å": 0}, "structure": {"cell": {"a": 7.799, "b": 12.972, "c": 7.6, "beta": 109.22}, "sites": [["K", "4g", 0, 0.3407, 0], ["Tl", "4h", 0, 0.178, 0.5], ["Pb", "2a", 0, 0, 0], ["Cl", "4i", 0.2238, 0, 0.7616], ["Cl", "8j", 0.2289, 0.1607, 0.2225]], "relaxed_in": "r²SCAN+rVV10", "starting_structure": "a calculated one from the Alexandria database"}, "ground_state": {"method": "r²SCAN+rVV10", "program": "dft", "energy_above_hull_meV_per_atom": 49, "magnetic_order": "none"}, "notes_on_the_results": {"notes": ["Without the coupling, neither edge is a threefold level that lies clear of the other bands, so no split-off energy is given."]}, "run_times": {"this_property": ["r²SCAN single point, 2 runs (11 atoms): 13 s (3×3×3 k-mesh) and 23 s (96 k-points) on 4 vCPUs (Intel Xeon).", "r²SCAN single point with band energies (11 atoms, 3×3×3 k-mesh, bands at 73 k-points): 8 s on 16 vCPUs (Intel Xeon).", "r²SCAN single point with band energies (11 atoms, 3×3×3 k-mesh, bands at 30 k-points): 28 s on 4 vCPUs (Intel Xeon).", "r²SCAN+SOC single point with band energies (11 atoms, 3×3×3 k-mesh, with a search for the band edges over many further k-points): 18 s on 16 vCPUs (Intel Xeon).", "Together these used 11 vCPU-minutes."]}}